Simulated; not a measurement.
{"formula": "Hf2RhIrAs2", "space_group": "Pm", "property": "point defect", "of": {"defect": "Sn on As's site", "site": ["As", "1b", 0.6249, 0.5, 0.3752]}, "method": {"name": "r²SCAN supercell at one k-point, searched from several starting structures in PBEsol, corrected for its size, and set against HSE06's band edges", "program": "VASP 6.6.1, with our DFT code for the band edges and the permittivity, and pydefect 0.10.1 for the correction", "known_error": "Twenty-four acceptors' levels were 0.26 eV from measured ones on average, and mostly too deep; formation energies were 0.5 eV off for Schottky and Frenkel pairs, nearly all in halides, and a like calculation of neutral oxygen vacancies was 0.8 eV off."}, "notes": ["This method can miss carriers that trap themselves on low-spin Co in its oxides, so it may miss one on Ir and Rh here, and a shallow level may in truth be deep.", "Only the nearest neighbours are listed, so longer bonds may be left out.", "The remaining notes are on the crystal's structure and ground state.", "The ground state's band edges weren't searched for again with spin–orbit coupling, so its gap with that may be too wide. The ground state's two gaps alone don't show whether spin–orbit coupling has inverted the bands."], "caution": "The crystal's structure or ground state is in some doubt; see the notes after the results.", "values": {"host_band_gap_eV": 0.56, "stable_charges": [0, -1], "transition_levels": [{"charges": "0/-1", "above_valence_band_eV": 0.01, "below_conduction_band_eV": 0.55, "kind": "shallow acceptor"}], "formation_energy_with_fermi_level_at_valence_band_top_eV": {"0": 0.44, "-1": 0.45}, "formation_energy_with_fermi_level_in_mid_gap_eV": 0.17, "growth_for_these_energies": {"favours_the_defect": "most", "chemical_potentials_from_elements_at_0_K_eV": {"Sn": -0.45, "As": -0.9}, "in_equilibrium_with": ["solid HfIrAs (structure by analogy)", "solid HfAs from the Materials Project", "solid Hf₃Ir₄Sn₃ from our own calculations"]}}, "structure": {"cell": {"a": 7.436, "b": 4.293, "c": 14.236, "beta": 100.03}, "sites": [["Hf", "1a", 0, 0, 0], ["Hf", "1a", 0.2478, 0, 0.7499], ["Hf", "1a", 0.4981, 0, 0.5008], ["Hf", "1a", 0.7495, 0, 0.2484], ["Hf", "1b", 0.0023, 0.5, 0.5011], ["Hf", "1b", 0.2491, 0.5, 0.2484], ["Hf", "1b", 0.5, 0.5, 0.0011], ["Hf", "1b", 0.7522, 0.5, 0.7512], ["Rh", "1a", 0.1869, 0, 0.5631], ["Rh", "1a", 0.6876, 0, 0.0611], ["Rh", "1a", 0.9374, 0, 0.8135], ["Rh", "1b", 0.1862, 0.5, 0.0614], ["Ir", "1a", 0.4377, 0, 0.3128], ["Ir", "1b", 0.438, 0.5, 0.8132], ["Ir", "1b", 0.6882, 0.5, 0.5628], ["Ir", "1b", 0.9372, 0.5, 0.3131], ["As", "1a", 0.125, 0, 0.3754], ["As", "1a", 0.3744, 0, 0.124], ["As", "1a", 0.6254, 0, 0.8753], ["As", "1a", 0.8756, 0, 0.6258], ["As", "1b", 0.1244, 0.5, 0.8752], ["As", "1b", 0.3746, 0.5, 0.6255], ["As", "1b", 0.6249, 0.5, 0.3752], ["As", "1b", 0.8745, 0.5, 0.1241]], "relaxed_in": "r²SCAN", "starting_structure": "a calculated one from the Open Quantum Materials Database"}, "ground_state": {"method": "r²SCAN", "program": "our DFT code", "energy_above_hull_meV_per_atom": 0, "magnetic_order": "none"}, "notes_on_the_results": {"notes": ["Charges from +1 to −1 were calculated, in a supercell of 96 atoms whose images lie 11.4 Å apart. There, at one mean-value k-point, away from Γ, VASP relaxed nine defect structures with PBEsol, and then, with r²SCAN, the best at each charge that the defect held. A relaxation stops, often at its first step in the second functional, once it is predicted to gain under 4 meV more in the first or 8 meV in the second, and that gain is counted. One that runs out of steps may have up to 50 meV left. The size correction (after Kumagai and Oba) uses a static permittivity of 20, from our DFT code's perturbation theory with r²SCAN. That functional gives this crystal a direct gap of only 0.24 eV, so the permittivity is a rough one, from a coarse k-mesh that avoids the points of high symmetry. Of three sites it is on the one that is lowest at a charge of −1, by 0.18 and 0.25 eV in PBEsol. Its other charges were started only there, and on another site its levels may differ. Of the eight sites that As has, only three were calculated.", "Aligned by the mean electrostatic potential, HSE06's valence-band top lies 0.16 eV below r²SCAN's, and its conduction-band bottom 0.18 eV above r²SCAN's, whose gap is 0.22 eV with the supercell's settings. These values leave out spin–orbit coupling, which narrows the ground state's gap by 0.08 eV. Unless it is said below, a deep level stays put while those edges move, so its depth changes by that edge's shift.", "The level (0/−1) is shallow: no deeper state of its hole was found by a search that began in PBEsol, and a hydrogen-like model with a calculated band mass of 0.41 free-electron masses binds it by roughly 0.014 eV.", "At a charge of −1, it has 4 Ir at 2.69 Å and 6 Hf at 3.06 Å, where As had 4 Ir at 2.63 Å and 6 Hf at 3.05 Å.", "With the Fermi level less than 0.11 eV below the conduction-band bottom its energy is below zero, so it would form until it had pushed the Fermi level back.", "The remaining notes are on the crystal's structure and ground state.", "In r²SCAN, a gap as narrow as this crystal's is often half the real one, or less."]}, "run_times": {"this_property": ["Our DFT code, r²SCAN single point (24 atoms, 24 k-points): 35 s on 4 vCPUs (AMD EPYC).", "Our DFT code, HSE06 single point with band energies, 2 runs (24 atoms, 40 k-points): 13 min (bands at 5 k-points) and 13 min (bands at 2 k-points) on 32 vCPUs (AMD EPYC).", "Our DFT code, r²SCAN single point with band energies (24 atoms, 40 k-points, bands at 4 k-points): 55 s on 4 vCPUs (AMD EPYC).", "Our DFT code, r²SCAN DFPT permittivity and Born charges with their ground state (24 atoms, 18 k-points): 15 min on 16 vCPUs (AMD EPYC).", "Our DFT code, r²SCAN DFPT Γ-point phonons with their ground state (24 atoms, 18 k-points): 3.0 h on 16 vCPUs (AMD EPYC).", "pydefect, finite-size charge corrections, 8 runs: 2 to 3 s each on 4 vCPUs (AMD EPYC), summing to 23 s.", "Its runs, timed or not, include those on the perfect crystal, and any on an element, but not those behind its hull of competing phases."]}}